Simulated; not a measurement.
{"formula": "CaPtSn2", "space_group": "P2_1/m", "property": "optical response and colour of a metal", "method": {"name": "r²SCAN", "program": "dft", "known_error": "In our tests on 21 metals, its reflectance near 633 nm missed the measured one by 4 percentage points in the median, but by 19 to 28 in copper, TiN and AuAl₂, and in an earlier test by 38 in VN."}, "notes": ["The spectrum is that of independent particles, without local fields or spin–orbit coupling. The free electrons' damping isn't calculated, but taken as 0.1 eV. The transitions between bands are smeared by 0.1 eV, and their lifetimes, which would smooth peaks and dips, are left out.", "A reflectance is a flat surface's at normal incidence, and the colour is that of its mirror reflection in daylight. They and ε are means over polarisations. The film is free-standing and has that mean ε, and the sunlight is AM1.5G. The sphere is far smaller than the wavelength, and a value for a range is a mean over photon energy. The dip is the lowest clear local minimum from 390 to 750 nm, and its place is only rough.", "The lowest plasmon is taken as the first energy at which ε₁ rises through zero with an ε₂ under 2, or under 5 if that zero is sharp. The strongest peak of energy loss can lie far higher. Over 8 eV ε₁ often grazes zero, so the plasmon can be many eV wide, and another zero could have counted. Its energy hasn't been tested against measurement."], "caution": "The crystal's structure or ground state is in some doubt; see the notes after the results.", "structure": {"cell": {"a": 4.514, "b": 4.476, "c": 9.904, "beta": 99.06}, "sites": [["Ca", "2e", 0.1579, 0.25, 0.2296], ["Pt", "2e", 0.3068, 0.25, 0.6539], ["Sn", "2e", 0.3747, 0.25, 0.9211], ["Sn", "2e", 0.7521, 0.25, 0.5003]], "relaxed_in": "r²SCAN", "starting_structure": "a calculated one from the Alexandria database"}, "values": {"unscreened_plasma_energy_of_free_electrons_eV": 4.59, "least_unscreened_plasma_energy_over_polarisations_eV": 3.66, "polarisation_of_plasmon_and_onset": "in the direction in which the crystal conducts best", "lowest_plasmon_eV": 12.82, "interband_onset_eV": null, "reflectance_percent": {"450 nm": 46, "550 nm": 49, "633 nm": 43, "650 nm": 43}, "permittivity_at_633_nm": {"ε1": 2.4, "ε2": 13}, "dip_in_reflectance": {"wavelength_nm": 650, "reflectance_percent": 43}, "interband_ε2": {"0.5 eV": 37, "0.75 eV": 31, "1 eV": 23, "1.25 eV": 17, "1.5 eV": 15, "2 eV": 13, "3 eV": 11, "5 eV": 5.6}, "colour_CIELAB": {"L*": 75, "a*": -5, "b*": 1, "C*": 5}, "sunlight_absorbed_by_an_opaque_piece_percent": 44, "daylight_through_a_10_nm_film_percent": 30, "width_of_hyperbolic_range_eV": 0.0, "absorption_of_a_small_sphere_in_water_um2_per_um3": {"400 to 700 nm": 19, "700 to 1350 nm": 8.4}, "mean_interband_ε2_from_800_to_2500_nm": 24}, "ground_state": {"method": "r²SCAN", "program": "dft", "energy_above_hull_meV_per_atom": 43, "magnetic_order": "none"}, "notes_on_the_results": {"notes": ["The free electrons' plasma energy is 4.59 eV (5.1 along b, 4.9 perpendicular to the bc plane and 3.7 along c). The plasmon is given for light polarised in the direction in which the crystal conducts best. That polarisation's ε₁ first rises through zero at 1.82 eV, but with an ε₂ of 11 that is too damped to count as a plasmon. The lowest zero that is sharp, or has little loss, is the plasmon at 12.82 eV.", "Up to 8 eV, the mean ε₂ of the transitions between bands has local peaks of 15 at 2.3 eV and 7.1 at 6.0 eV. For light polarised in the direction in which the crystal conducts best, the ε₂ of the transitions between bands is already over 1 at 0.3 eV, the lowest energy that is looked at, so no onset is given. A clear window, in which it stays under 1 just above the plasmon, is looked for only where the plasmon lies under 5 eV.", "At 633 nm, by axis, ε is −0.30 + 14i at 8° from a, 2.9 + 10i along b and 4.6 + 14i nearly perpendicular to the ab plane. Depending on the polarisation, the reflectance runs from 39 to 47%, a contrast of 9 points by the unrounded values.", "Between 0.5 and 5 eV, a small sphere of it in water absorbs with its most prominent peak at 1.80 eV, where its cross-section for each volume is 15 μm² per μm³ and ε is −1.3 + 11i for the polarisation that absorbs most. By 5 eV that cross-section has risen further, to 71. The sphere's plasmon needs ε₁ near −3.5 and a small ε₂.", "From 1.93 eV to 6.10 eV, ε₁ is negative for one polarisation and positive for another, and that is the widest of several such stretches. But to count as hyperbolic it has to be larger in size than ε₂ in both, and no such range is 0.05 eV wide. Within that stretch it comes nearest at 5.12 eV, where ε is −3.0 + 5.4i nearly perpendicular to the ab plane and 2.4 + 5.8i at 5° from a.", "The remaining notes are on the crystal's structure and ground state.", "Another structure of this formula, one built by analogy with a form of CaPdSn₂, in space group Cmcm, lies 36 meV per atom below the crystal."]}, "run_times": {"this_property": ["r²SCAN single point with independent-particle optics (8 atoms, 320 k-points, 160-point k-mesh for the optics, 134 bands, k·p interpolation between the k-points): 3.6 min on 4 vCPUs (Intel Xeon)."]}}